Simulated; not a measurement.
{"formula": "In3Cr2Cl7", "space_group": "C2/m", "property": "magnetic ground state among collinear orders", "method": {"name": "r²SCAN+U+rVV10 (U = 1 eV on Cr)", "program": "dft", "known_error": "On oxides and halides with a U in our tests, it told rightly whether a magnet has a net moment or is an antiferromagnet in 158 of 184, missed measured ordered moments by 0.3 μB on average, and gave an order to 10 of 11 that really have none. Its competing phases and elements may have used any of our builds. Put on one zero, their energies agreed within 0.13 meV per atom in nine of ten, but about one magnetic run in fifty ended in another state."}, "notes": ["The moments are spins alone, and a site's is that within a sphere whose radius is about 0.4 of its atom's shortest bond.", "A label such as Cr2 counts that element's sites, in the structure's order.", "The polarisation is averaged over about 0.1 eV.", "With a U, an order of the d orbitals can distort a crystal far more than it really does."], "caution": "Some of these results are doubtful; see the notes after them.", "structure": {"cell": {"a": 24.377, "b": 4.963, "c": 9.931, "beta": 90.9}, "sites": [["In", "4i", 0.303, 0, 0.1867], ["In", "4i", 0.3063, 0, 0.6901], ["In", "4i", 0.499, 0, 0.2422], ["Cr", "4i", 0.1, 0, 0.5043], ["Cr", "4i", 0.1008, 0, 0.003], ["Cl", "2a", 0, 0, 0], ["Cl", "2c", 0, 0, 0.5], ["Cl", "4i", 0.0982, 0, 0.7604], ["Cl", "4i", 0.1001, 0, 0.2442], ["Cl", "4i", 0.1981, 0, 0.4969], ["Cl", "4i", 0.201, 0, 0.9941], ["Cl", "4i", 0.4002, 0, 0.5008], ["Cl", "4i", 0.4003, 0, 0.9994]], "relaxed_in": "r²SCAN+U+rVV10 (U = 1 eV on Cr)", "starting_structure": "a calculated one from the Alexandria database"}, "values": {"magnetic_order": "ferromagnetic", "kind_of_order_is_decided_in_this_method": false, "net_moment_μB_per_formula_unit": 8.0, "magnetisation_T": 0.31, "site_moments_μB": {"Cr2": 3.43, "Cr1": 3.52}, "spin_polarisation_at_fermi_level_percent": 100, "whole_band_gap_of_the_insulating_spin_eV": 3.31}, "ground_state": {"method": "r²SCAN+U+rVV10", "program": "dft", "energy_above_hull_meV_per_atom": 24}, "notes_on_the_results": {"notes": ["By their coarse meshes of k-points, the list's energies can be several meV off.", "The runs in the list of orders had another structure, spin state or filling of the orbitals than the ground state, so their energies don't measure the coupling of its spins.", "The crystal's relaxation began in space group I4/mmm with 12 atoms in the primitive cell, and didn't keep that symmetry.", "The magnetic order is undecided, since an order that lay near or below parallel spins in rougher runs has no final run on this structure. The values are for the lowest that has one. The pairs that Cl bridges at over 140° are Cr–Cl–Cr at 4.88 to 4.98 Å (177 to 180°).", "This is the lowest state found from 16 collinear starts. The list's distances and energies, per Cr, are from rougher runs with fewer k-points, on one structure from earlier in the search, far from the final one. With the two compared states relaxed and with the full k-points, the best other state (spins opposed in 1/5 of the pairs at 4.98 Å and all at 8.20 Å) lies 31 meV per Cr higher. The list leaves out further states, from +100 up.", "Parallel spins gain 68 meV per Cr by a distortion that changes the crystal's symmetry, to which an opposed order led.", "Another order, which lay 0.2 meV per Cr above parallel spins in the rougher runs, has no final run on this state's structure. So their lead may be smaller.", "The electrons with a U may settle in several states, and this is the lowest that a search found in this cell. The orbitals with a U have less symmetry than the starting structure, and the atoms were free to follow.", "It is a half-metal, with its gap in the minority spin.", "The crystal comes out as a metal with its U, which suits insulators: a U favours moments, and an order of charges or orbitals that would open a gap can be missed."]}}